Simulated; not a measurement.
{"title": "Diffusion of Cu through Zr, as an interstitial", "series": ["Cu in elemental metals, between the sites", "Guests in Zr, between the sites"], "method": "Plane-wave PAW DFT in our DFT code, in a neutral periodic cell of the ideal crystal, of fixed size, at 0 K, with no zero-point energy or spin–orbit coupling. The learned potential PET-MAD-S 1.6 proposed starting structures, and gives none of the values. r²SCAN relaxed them with quicker settings: a 2×2×2 k-mesh, a smearing of 0.2 eV, coarser grids, larger cores for a host's late metals, and plane waves that fade out around 390 eV. r²SCAN's energies are single points at those structures, on a 5×5×4 mesh (interpolated from a coarser one) with that cutoff at 450 eV and a search for lower electronic and magnetic states, and are extrapolated from a smearing of 0.1 eV to none. PBEsol, RPBE and optB86b-vdW gave single points on the coarse mesh, with spin only where r²SCAN has moments and with those structures stretched to each one's own lattice, and take r²SCAN's correction for the mesh.", "search": "The potential found 4 forms and tried 38 paths between them. r²SCAN then made 10 relaxations, screened the saddles that could matter by single points, and made 32 climbing-image elastic bands, from bent starts. No saddle's vibrations were calculated. The search lets the guest push out a host atom that stays near, but adds no other defect to the ideal crystal. This is diffusion through the perfect lattice, while in a real film grain boundaries are often much faster.", "definitions": "The migration barrier is the highest saddle of the lowest path found on which the guest can travel without end, over the defect's lowest form. The highest saddle over the guest's own element is the solution energy plus the barrier. The guest comes from face-centred cubic Cu. A relaxation volume is by how much the defect would swell the crystal at a fixed shape (which the bulk modulus also assumes), and directions are on the conventional cell's three axes.", "known_errors": "Against measurements, the main method's activation energies, by the lower of both routes, were 24% off on average (0.28 eV, and at worst 56% too low, for Ni in Zr) for 5 fast diffusers in Ti and Zr. Differences between guests in one host were off by 0.26 eV, which is 26% of their mean size, and 6 of the 6 over 0.3 eV had the right sign. That misses our mark for the values. The barrier wasn't checked apart from the other terms. In tests, a final mesh 1.6 times as dense moved 9 barriers by 0.01 eV on average (0.4% of their size, and 0.03 eV at most), and 21 vacancies' formation energies by 0.03 eV on average (1.4% of their size, and 0.13 eV at most). Cells of twice the size moved 14 barriers by 0.09 eV on average (3.0% of their size, and 0.39 eV at most), and 12 vacancies' formation energies by 0.07 eV on average (2.3% of their size, and 0.29 eV at most). VASP in our DFT code's place moved 7 barriers by 0.01 eV on average (0.3% of their size, and 0.02 eV at most), and 4 vacancies' formation energies by 0.01 eV on average (0.3% of their size, and 0.02 eV at most). The search can miss a lower path or form. Of 53 routes that a test searched again, twice as hard and with other potentials, 4 ended with a saddle or a resting form over 0.1 eV lower, and 2 with one that much higher, by up to 23% of the barrier. ", "doubts": ["Some of these results are doubtful; see the notes after them."], "host": {"name": "Zr", "structure": "hexagonal close-packed", "space_group": "P6_3/mmc (194)", "r²SCAN lattice constants, Å": [3.245, 3.245, 5.155], "r²SCAN bulk modulus, GPa": 95, "supercell": "96 sites, at least 12.98 Å from their images"}, "values": {"migration barrier, eV": {"r²SCAN": 0.23, "PBEsol": 0.21, "RPBE": 0.27, "optB86b-vdW": 0.23}, "solution energy, eV": {"r²SCAN": 1.57, "PBEsol": 1.54, "RPBE": 1.56, "optB86b-vdW": 1.53}, "highest saddle over the guest's own element, eV": {"r²SCAN": 1.8, "PBEsol": 1.75, "RPBE": 1.84, "optB86b-vdW": 1.76}, "highest saddle over the guest on a host's site, eV": {"r²SCAN": 1.22, "PBEsol": 1.33, "RPBE": 1.45, "optB86b-vdW": 1.39}, "directions": "That barrier is for travel in all three dimensions.", "agreement": "r²SCAN, PBEsol, RPBE and optB86b-vdW put the migration barrier from 0.21 to 0.27 eV, a spread of 26% of r²SCAN's value."}, "rates": {"about": "Each is log₁₀ of a rate in s⁻¹, as ν exp(−E/kT) with that functional's energy. ν is 1.5 THz, the frequency in a sine-shaped well of the limiting hop's r²SCAN height, length and mass. That leaves out the entropy and the number of equivalent hops, which can add two or more decades, and an error of 0.1 eV is 0.75 decades at 400 °C. Where the barrier is under a few kT, this law doesn't hold.", "one interstitial's passages over the highest saddle": {"100 °C": {"r²SCAN": 9.1, "PBEsol": 9.4, "RPBE": 8.5, "optB86b-vdW": 9.1}, "400 °C": {"r²SCAN": 10.5, "PBEsol": 10.6, "RPBE": 10.1, "optB86b-vdW": 10.5}, "800 °C": {"r²SCAN": 11.1, "PBEsol": 11.2, "RPBE": 10.9, "optB86b-vdW": 11.1}}}, "the lowest form, in r²SCAN": {"form": "The guest lies off the sites, 1.88 Å from the nearest.", "guest's nearest atoms' distances, Å": {"Zr": [2.45, 2.45, 2.55, 2.56, 2.77, 2.78]}, "guest's moment, μB": 0.0, "relaxation volume, Å³": 15.7, "atoms around the guest (x y z from it, Å)": "Zr -1.23 -1.23 -1.72; Zr -1.22 1.27 1.71; Zr 0.75 -1.97 1.44; Zr 0.74 1.99 -1.44; Zr 2.26 -0.91 -1.33; Zr 2.25 0.95 1.32; Zr -2.47 -1.71 1.12; Zr -2.48 1.75 -1.14"}, "the highest saddle, in r²SCAN": {"on a hop in which": "the guest moves 2.06 Å and an atom of Zr moves 1.63 Å", "guest's nearest atoms' distances, Å": {"Zr": [2.44, 2.5, 2.53, 2.82, 2.87, 2.93, 3.07]}, "guest's moment, μB": 0.0, "relaxation volume, Å³": 13.4, "atoms around the guest (x y z from it, Å)": "Zr 0.59 2.23 0.81; Zr -1.25 -2.06 0.65; Zr 0.63 -1.04 -2.21; Zr 2.12 -1.80 0.50; Zr -2.66 0.87 0.65; Zr -1.10 1.86 -1.98; Zr 0.48 -0.75 2.93; Zr 2.16 1.80 -1.96; Zr -2.69 -0.96 -1.97"}, "path": {"about": "Energies here are r²SCAN's with the quicker settings, over form A, which is the lowest with the final ones. These hops can be repeated without end, and each round advances the guest by 1.62 Å along [1 0 0] on average.", "forms": {"A": {"energy, eV": 0.0, "form": "The guest lies off the sites, 1.88 Å from the nearest."}, "B": {"energy, eV": 0.22, "form": "The guest lies off the sites, 0.93 Å from the nearest. Empty or shared site: Zr (0.9 Å from the guest). An atom of Zr lies off the sites, 2.45 Å from the guest."}}, "hops": [{"from": "A", "to": "B", "in which": "the guest moves 2.06 Å and an atom of Zr moves 1.63 Å", "top, eV": 0.25}, {"from": "B", "to": "A", "in which": "the guest moves 2.06 Å and an atom of Zr moves 1.63 Å", "top, eV": 0.25}, {"from": "A", "to": "A", "in which": "the guest moves 0.62 Å", "top, eV": 0.0}]}, "notes_on_the_results": {"doubts": ["The search stopped with hops still untried that might give a lower path."]}, "run_times": ["r²SCAN relaxation of the perfect supercell, in our DFT code (96 atoms): 91 s on 16 vCPUs (AMD EPYC).", "r²SCAN single points at the full cutoff, on the fine mesh with a search for lower electronic states, and on the coarse mesh, in our DFT code, 4 runs (96 to 97 atoms): 769 to 1,039 s each on 16 vCPUs (AMD EPYC).", "single points in PBEsol, RPBE, optB86b-vdW, in our DFT code, 2 runs (96 to 97 atoms): 165 to 896 s each on 8 vCPUs (AMD EPYC).", "relaxations of a reference crystal or molecule in each functional, in our DFT code, 4 runs (1 to 2 atoms): 7 to 15 s each on 8 vCPUs (AMD EPYC).", "a search for forms and paths with the learned potential PET-MAD-S 1.6, which only proposes structures (97 atoms): 507 s on 8 vCPUs (AMD EPYC).", "a stretch of the search for the lowest path, which is many r²SCAN relaxations and elastic bands, in our DFT code, 8 runs (97 atoms): 2,179 to 5,518 s each on 16 vCPUs (AMD EPYC)."]}